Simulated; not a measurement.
{"material": "amorphous In₇₉Ga₁₄W₇ oxide", "family": "amorphous oxide semiconductors", "design": {"base": "In", "second": "W", "second_percent": 7, "third": "Ga", "third_percent": 14, "fourth": null, "fourth_percent": 0}, "nominal_atomic_percent": {"Ga": 5.37, "In": 30.33, "O": 61.61, "W": 2.69}, "method": "One cell of this glass, which learned potentials quenched from the melt and DFT then relaxed. One cell's values scatter about the glass's. Springs kept the hot anions from pairing. So fast a quench leaves more disorder than a real glass has, and the composition may really crystallise or unmix. VASP then calculated the cells in r²SCAN+rVV10 at one k-point, without spin. A cell counts as relaxed if no force is over 0.15 eV/Å. A learned potential proposes how the ions follow a strain or a field, and directions in which it slides are pinned. That can leave one cell's modulus a fifth too high. The moduli are Voigt's averages, an upper bound. Neighbours are counted within 1.32 times the cation's usual distance to its three nearest anions, and their means are over the cations. The mean bond length averages each kind of bond's median. The formation energy is from the elements' crystals and molecules, whose runs had their own cutoff and k-meshes, with no correction. The electrons' responses are plain r²SCAN's. ε∞ is from our DFT code, by perturbation theory on a 3×3×3 mesh, with the cells as VASP had relaxed them. The ions' part of κ is VASP's, with Born charges from a finite field at one k-point. The spectrum is VASP's, of independent electrons on a 3×3×3 mesh, with the empty bands raised by HSE06's shift. Tauc's line is fitted where α is 30,000 to 200,000 per cm, and no gap is given where it ends well below the cells' lowest transitions. The index is at 633 nm, from our DFT code's ε∞, with that spectrum's dispersion.", "check_against_measurements": {"summary": "Against measurements on dense films and bulk glasses of oxides and oxynitrides, this method's mean error, and its root-mean-square error in a change, were: density 1% low and 5% (45 cases); Young's modulus 18% low and 21% (29 cases); index 1% high and 3% (34 cases); dielectric constant κ 3% low and 37% (76 cases); Tauc gap 13% low and 23% (31 cases, and 1 with no value). Over amorphous materials of all sorts, they were 1% high and 2% for 50 bond lengths, and 1% high and 13% for 53 coordination numbers. No formation energy or thermal conductivity was compared. Those cases had ε∞ from VASP's finite field at one k-point, so the index and κ with our DFT code's ε∞ haven't been compared with measurements.", "properties": {"density": {"bar": "met", "least_change_taken_as_resolved": "12%"}, "Young's modulus": {"bar": "missed, with an error in a change of 21% (23% among films), against a bar of 11% and 64% for predicting no change", "least_change_taken_as_resolved": "26%"}, "refractive index": {"bar": "missed, with an error in a change of 4.1% among films, against a bar of 3.5% and 19% for predicting no change", "least_change_taken_as_resolved": "7%"}, "dielectric constant κ": {"bar": "missed, with an error in a change of 37% (45% among films), against a bar of 15% and 90% for predicting no change", "least_change_taken_as_resolved": "57%"}, "mean bond length": {"bar": "missed, with an error in a change of 2.7% among films, against a bar of 2% and 22% for predicting no change", "least_change_taken_as_resolved": "4%"}, "mean coordination number": {"bar": "missed, with an error in a change of 13% (15% among films), against a bar of 10% and 69% for predicting no change", "least_change_taken_as_resolved": "17%"}}}, "atoms_in_the_cell": {"Ga": 5, "In": 31, "O": 63, "W": 3}, "density_g_per_cm3": 6.902, "youngs_modulus_gpa": 114.891, "mean_coordination": 5.769, "mean_bond_length_angstrom": 2.116, "formation_energy_ev_per_atom": -1.874, "static_dielectric_constant": 15.711, "refractive_index": 2.168, "tauc_gap_ev": 2.632, "bulk_modulus_gpa": 113.041, "shear_modulus_gpa": 43.172, "electronic_dielectric_constant": 4.45, "hse06_gap_between_levels_at_gamma_ev": 2.493, "failures": [], "structure_from_the_learned_potential": {"cubic_cell_side_angstrom": 10.971, "positions_angstrom": {"Ga": [[9.911, 9.514, 4.488], [1.555, 2.656, 9.259], [5.274, 10.118, 7.376], [1.913, 0.341, 0.264], [4.237, 5.873, 10.434]], "In": [[0.087, 2.339, 6.148], [2.007, 0.24, 3.856], [7.579, 0.55, 10.185], [5.505, 1.584, 3.817], [7.436, 7.514, 5.368], [6.483, 8.41, 9.634], [4.63, 2.611, 9.128], [7.59, 9.533, 2.073], [4.753, 9.278, 3.984], [10.027, 5.447, 5.71], [2.609, 8.738, 9.325], [1.215, 5.908, 0.08], [9.151, 1.615, 3.643], [8.18, 6.168, 10.862], [6.533, 3.363, 0.776], [9.933, 6.516, 2.633], [1.479, 7.989, 5.341], [2.482, 8.505, 1.645], [1.837, 5.306, 7.697], [9.969, 7.826, 8.134], [3.13, 3.098, 1.363], [3.695, 1.897, 6.319], [7.034, 4.418, 4.467], [5.883, 6.638, 2.117], [10.417, 0.356, 9.409], [4.838, 0.254, 0.933], [10.424, 8.736, 0.357], [10.072, 3.341, 0.239], [4.564, 7.113, 7.079], [3.757, 4.841, 4.516], [1.194, 10.598, 7.179]], "O": [[8.791, 7.879, 1.471], [5.762, 1.445, 10.422], [8.544, 1.081, 8.338], [2.74, 0.991, 1.927], [5.883, 10.71, 2.742], [4.661, 8.809, 8.599], [0.458, 1.655, 3.663], [1.471, 10.535, 9.37], [4.501, 0.734, 7.801], [1.007, 3.742, 1.446], [9.813, 3.1, 2.288], [1.84, 1.178, 5.866], [2.921, 2.005, 10.424], [4.072, 0.348, 4.683], [3.511, 6.105, 8.611], [5.167, 4.202, 10.394], [3.112, 5.082, 0.788], [5.355, 5.026, 3.283], [2.395, 3.496, 3.603], [7.353, 5.157, 1.5], [8.152, 4.201, 6.358], [0.438, 1.654, 8.055], [2.55, 9.133, 3.804], [5.389, 8.811, 5.973], [0.441, 7.73, 9.707], [9.262, 10.467, 10.863], [3.38, 10.014, 0.178], [6.555, 9.893, 0.24], [10.023, 3.382, 4.663], [6.115, 5.893, 5.901], [5.054, 2.347, 1.877], [8.231, 2.395, 0.071], [0.94, 4.427, 9.503], [3.021, 6.33, 5.733], [5.84, 6.87, 10.961], [6.738, 8.142, 3.483], [0.691, 7.299, 1.594], [0.415, 6.839, 6.844], [0.671, 4.268, 6.417], [10.496, 7.801, 4.264], [6.786, 0.569, 6.037], [2.386, 8.895, 7.13], [0.384, 1.775, 10.655], [10.044, 5.423, 0.558], [8.519, 5.926, 4.178], [0.92, 9.994, 1.2], [5.941, 3.782, 7.83], [9.082, 10.539, 3.181], [2.91, 7.343, 10.81], [10.074, 9.943, 7.765], [4.307, 7.902, 2.454], [9.437, 0.92, 5.781], [8.186, 4.848, 9.152], [0.52, 10.055, 5.201], [2.94, 3.175, 7.926], [6.3, 6.619, 8.291], [0.363, 5.292, 3.736], [8.538, 7.847, 9.716], [8.481, 9.364, 5.75], [4.846, 3.15, 5.175], [7.048, 9.954, 8.123], [8.637, 6.664, 6.931], [7.312, 2.529, 3.647]], "W": [[7.164, 5.052, 7.687], [8.235, 10.958, 6.846], [0.506, 3.54, 3.21]]}}, "structure_relaxed_by_dft": {"cubic_cell_side_angstrom": 10.957, "positions_angstrom": {"Ga": [[9.888, 9.496, 4.485], [1.559, 2.66, 9.254], [5.255, 10.108, 7.355], [1.894, 0.352, 0.272], [4.239, 5.868, 10.426]], "In": [[0.066, 2.344, 6.155], [2.001, 0.232, 3.85], [7.554, 0.553, 10.156], [5.522, 1.553, 3.837], [7.418, 7.501, 5.352], [6.471, 8.408, 9.616], [4.63, 2.623, 9.118], [7.576, 9.517, 2.057], [4.746, 9.254, 3.975], [10.011, 5.458, 5.69], [2.599, 8.723, 9.31], [1.218, 5.897, 0.097], [9.15, 1.609, 3.608], [8.171, 6.168, 10.846], [6.532, 3.359, 0.809], [9.919, 6.497, 2.623], [1.481, 7.974, 5.33], [2.484, 8.497, 1.644], [1.831, 5.31, 7.682], [9.95, 7.825, 8.117], [3.139, 3.095, 1.378], [3.679, 1.903, 6.306], [7.032, 4.396, 4.459], [5.884, 6.621, 2.115], [10.393, 0.372, 9.396], [4.823, 0.256, 0.931], [10.411, 8.73, 0.352], [10.054, 3.345, 0.232], [4.563, 7.094, 7.067], [3.767, 4.832, 4.508], [1.191, 10.585, 7.167]], "O": [[8.779, 7.87, 1.465], [5.744, 1.44, 10.402], [8.531, 1.095, 8.316], [2.743, 0.991, 1.935], [5.873, 10.682, 2.74], [4.648, 8.794, 8.585], [0.459, 1.638, 3.617], [1.455, 10.518, 9.354], [4.494, 0.746, 7.791], [1.007, 3.767, 1.45], [9.802, 3.107, 2.27], [1.821, 1.191, 5.855], [2.928, 2.009, 10.417], [4.065, 0.332, 4.695], [3.515, 6.083, 8.598], [5.181, 4.201, 10.393], [3.121, 5.078, 0.815], [5.355, 5.001, 3.264], [2.398, 3.486, 3.611], [7.366, 5.149, 1.509], [8.158, 4.188, 6.341], [0.435, 1.665, 8.054], [2.541, 9.119, 3.8], [5.392, 8.789, 5.959], [0.442, 7.723, 9.687], [9.24, 10.459, 10.85], [3.365, 9.995, 0.178], [6.535, 9.882, 0.235], [10.012, 3.375, 4.642], [6.104, 5.871, 5.894], [5.057, 2.327, 1.895], [8.217, 2.389, 0.068], [0.947, 4.43, 9.499], [3.011, 6.316, 5.726], [5.843, 6.872, 10.95], [6.726, 8.13, 3.469], [0.695, 7.296, 1.603], [0.414, 6.844, 6.837], [0.646, 4.268, 6.428], [10.473, 7.773, 4.272], [6.76, 0.561, 5.994], [2.397, 8.886, 7.11], [0.392, 1.765, 10.661], [10.036, 5.431, 0.556], [8.5, 5.917, 4.164], [0.906, 9.989, 1.219], [5.952, 3.769, 7.822], [9.059, 10.516, 3.173], [2.913, 7.33, 10.795], [10.042, 9.944, 7.744], [4.286, 7.853, 2.47], [9.418, 0.926, 5.762], [8.211, 4.835, 9.145], [0.517, 10.038, 5.199], [2.936, 3.184, 7.91], [6.297, 6.605, 8.283], [0.363, 5.291, 3.748], [8.527, 7.85, 9.696], [8.459, 9.34, 5.747], [4.854, 3.141, 5.167], [7.031, 9.961, 8.118], [8.612, 6.651, 6.927], [7.31, 2.52, 3.615]], "W": [[7.178, 5.047, 7.681], [8.218, 10.949, 6.827], [0.51, 3.533, 3.214]]}}, "run_times": ["r²SCAN response to a field in our DFT code, 4 runs (97 to 102 atoms): 30 to 36 s each on one H100."]}